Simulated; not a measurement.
{"formula": "EuCu2", "space_group": "Imma", "property": "Mössbauer parameters", "of": {"nucleus": "151Eu"}, "method": {"name": "r²SCAN", "program": "dft", "known_error": "In our tests its isomer shifts missed 26 measured ones by 1.3 mm/s on average, of a range of 14."}, "notes": ["The parameters are for atoms at rest. Velocities are for the γ ray of 21.54 keV. The coupling is eQVzz, for the ground level's tabulated quadrupole moment Q of +903 mb (Stone, IAEA, INDC(NDS)-0833, 2021).", "The isomer shift is against EuF₃, from the density at the nucleus by a straight line that is fitted to the measured shifts of 26 sites. It spreads the shifts of Eu(II) about half as widely again as they are measured. For Eu(III) it has held only in oxides and a fluoride. Beside Cl and Br, r²SCAN left that ion partly divalent, and its shift 4 mm/s too low. We haven't compared this nucleus's calculated couplings with measured ones.", "Spin–orbit coupling is left out, which can move the gradients at and beside Eu. In our tests it moved some heavy elements' by next to nothing, and Bi's in Bi₂Se₃ by over half.", "The gradients are those of the magnetic state, whose order, uneven filling of the orbitals or slight distortion can give a site a gradient or an asymmetry that the structure's symmetry forbids.", "In a metal, Eu that is really trivalent or of intermediate valence can come out too nearly divalent, with a shift that is several mm/s too low.", "The remaining notes are on the crystal's structure and ground state.", "r²SCAN puts Eu's filled 4f levels too high, which narrows the gap of a compound of divalent Eu or closes it, and its volume can be 5% too small.", "r²SCAN can choose the wrong magnetic order in a metal."], "structure": {"cell": {"a": 4.38, "b": 7.109, "c": 7.352}, "sites": [["Eu", "4e", 0, 0.25, 0.0485], ["Cu", "8h", 0, 0.0634, 0.6634]], "relaxed_in": "r²SCAN", "starting_structure": "a calculated one from the Materials Project"}, "values": {"sites": {"Eu": {"isomer_shift_mm_per_s": -5.2, "quadrupole_coupling_mm_per_s": -3.57, "Vzz_1e21_V_per_m2": -2.84, "asymmetry": 0.19, "Vzz_axis": "along a"}}}, "ground_state": {"method": "r²SCAN", "program": "dft", "energy_above_hull_meV_per_atom": 2, "magnetic_order": "ferromagnetic"}, "notes_on_the_results": {"notes": ["No hyperfine field is given, since in our tests at Eu and Gd its contact part was 3 to 8 times the whole measured field."]}, "run_times": {"this_property": ["r²SCAN single point with electric field gradients, 2 runs (6 atoms, spin-polarised): 1.7 min (2,048 k-points) and 2.7 min (4,000 k-points) on 16 vCPUs (AMD EPYC)."]}}